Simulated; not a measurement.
{"formula": "Hf5GaSb3", "space_group": "P6_3/mcm", "property": "electric field gradients and quadrupole couplings", "method": {"name": "r²SCAN", "program": "dft", "known_error": "In our tests on 74 crystals, 83 quadrupole couplings of various elements lay typically 10% from the measured ones, and within 25% four times in five, though small ones can be far off."}, "notes": ["The gradients are for atoms at rest. Vzz is the tensor's principal value of largest size. A coupling is the size of eQVzz/h, for the isotope's tabulated quadrupole moment Q (Stone, IAEA, INDC(NDS)-0833, 2021). A site's number counts its element's sites in the structure's order.", "Spin–orbit coupling is left out, which can move the gradients at and beside Hf and Sb. In our tests it moved some heavy elements' by next to nothing, and Bi's in Bi₂Se₃ by over half."], "caution": "Some of these results are doubtful; see the notes after them.", "structure": {"cell": {"a": 8.583, "c": 5.76}, "sites": [["Hf", "4d", "1/3", "2/3", 0], ["Hf", "6g", 0.2682, 0, 0.25], ["Ga", "2b", 0, 0, 0], ["Sb", "6g", 0.6098, 0, 0.25]], "relaxed_in": "r²SCAN", "starting_structure": "a calculated one from the Materials Cloud three-dimensional crystals database, as copied in the data set Massive Atomic Diversity"}, "values": {"sites": {"Hf1": {"Vzz_1e21_V_per_m2": -10.2, "asymmetry": 0.0, "isotope": "177Hf", "quadrupole_coupling_size_MHz": 829, "highest_NQR_line_MHz": 178}, "Hf2": {"Vzz_1e21_V_per_m2": -9.09, "asymmetry": 0.17, "isotope": "177Hf", "quadrupole_coupling_size_MHz": 741, "highest_NQR_line_MHz": 158}, "Ga": {"Vzz_1e21_V_per_m2": 5.74, "asymmetry": 0.0, "isotope": "69Ga", "quadrupole_coupling_size_MHz": 23.8, "highest_NQR_line_MHz": 11.9}, "Sb": {"Vzz_1e21_V_per_m2": -4.04, "asymmetry": 0.79, "Vzz_axis": "at right angles to c", "isotope": "121Sb", "quadrupole_coupling_size_MHz": 53.1, "highest_NQR_line_MHz": 14.5}}}, "ground_state": {"method": "r²SCAN", "program": "dft", "energy_above_hull_meV_per_atom": 0, "magnetic_order": "none"}, "notes_on_the_results": {"notes": ["By Löwdin's projections, Sb's p orbital along the axis of Vzz holds 1.22 electrons, and the two across it 1.16 each on average. These counts move charge from anions to cations, so they compare only between sites with like neighbours, and to about 0.03 electron. In our tests an imbalance of under 0.2 electron followed the gradient poorly.", "At Hf1, Hf2 and Ga, a coarser mesh of k-points may change the gradient by up to a quarter, or by 0.04 × 10²¹ V/m² where it is small.", "The remaining notes are on the crystal's structure and ground state.", "Spin–orbit coupling takes the ground state's density of states at the Fermi level from 0.35 to 0.28 per eV per atom."]}, "run_times": {"this_property": ["r²SCAN single point with electric field gradients, 2 runs (18 atoms): 20 s (324 k-points) and 30 s (704 k-points) on 16 vCPUs (AMD EPYC).", "r²SCAN single point (18 atoms, 324 k-points): 31 s on 16 vCPUs (AMD EPYC).", "Together these used 22 vCPU-minutes."]}}